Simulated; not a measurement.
{"material": "amorphous SiO₂/largely crystalline HfO₂ with an oxide layer of 75% Al and 25% Ge", "family": "dipole layers between amorphous silica and largely crystalline hafnia", "design": {"dopant": "Ge", "codopant": "Al", "share": 75}, "added_cations_1e14_per_cm2": {"Al": 5.44, "Ge": 1.81}, "method": "Learned potentials made this structure. NEP89 quenched the two films, and PET-MAD relaxed them, and then, with every mass set to 25 u, melted the middle of the stack at 5000 K, held it at 3200 K for 4.5 ps, cooled it to 1400 K in 9 ps and then to 100 K, and relaxed it. r²SCAN at 500 eV (PAW, Γ point, dipole correction) then relaxed it for up to 12 steps, towards 0.12 eV/Å. Atoms tagged 0 stayed where the potentials put them, and those tagged 2 moved as one body. The undoped stacks' and crystalline oxides' values were calculated beforehand in the DFT code, with the same PAW files. A threshold shift is the vacuum step of a blank, which is the same stack with a layer of HfO₂, less this stack's.", "check_against_measurements": "This method missed its check: for six elements, differences between mean shifts were 0.32 V off, where 0.25 was allowed and predicting no change gives 0.44. That supports a large change's direction, and not its size. The other quantities are unchecked. Measured with Al alone, in other stacks: +40 mV for each 10¹⁴/cm² (Suarez-Segovia et al., IEEE Electron Device Letters), and +0.12 V for 0.56 nm of its oxide (Zheng et al., IEEE Transactions on Electron Devices, 2022). No measured shift was compared for Ge.", "limits": "There is no silicon channel, gate metal or fixed charge, and the layer was put at the interface by hand. The potentials have no explicit long-range electrostatics. PET-MAD's energies favour large dipoles more than r²SCAN's do, so it probably exaggerates differences between layers. The slab's free faces can set its gap. The melt's height is fixed by an assumed volume for each oxide, which the added thickness mostly repeats.", "note": "This is one small glass. Its step scatters from glass to glass by 0.6 to 1.2 V, depending on the layer, so only the mean of many is a prediction. A state's shares are as the DFT code divides it among the atoms, and another division would give other shares.", "zero_of_the_shifts": "The blank only adds HfO₂ to HfO₂, which should shift nothing, yet its vacuum step lies 0.26 ± 0.05 V from that of the stack with no layer, for an unknown cause. So the zero of these shifts is unsure by about that much, and those from the blank were mostly more negative than the measured ones.", "threshold_shift_of_all_cells_V": {"mean": 0.224, "standard_error": 0.083, "cells": 125, "mean_from_the_stack_with_no_layer": 0.476}, "left_out_of_the_mean_because": "the gap was under 0.2 eV", "r2SCAN": {"vacuum_step_hafnia_less_silica_eV": -0.333, "slab_gap_eV": 0.013, "highest_filled_state_shares": {"O": 0.91, "Si": 0.0, "Hf": 0.04, "Ge": 0.04, "Al": 0.0}, "lowest_empty_state_shares": {"O": 0.72, "Si": 0.02, "Hf": 0.02, "Ge": 0.24, "Al": 0.0}, "threshold_shift_V": -1.285, "largest_force_left_eV_per_angstrom": 0.51, "dopants": {"Al": {"effective_coordination_number": 4.05, "oxygen_bond_angstrom": 1.789, "share_of_its_oxygens_on_Si": 0.38, "share_of_its_oxygens_on_Hf": 0.5}, "Ge": {"effective_coordination_number": 2.98, "oxygen_bond_angstrom": 1.747, "share_of_its_oxygens_on_Si": 0.33, "share_of_its_oxygens_on_Hf": 0.67}}, "Si_O_Si_bridges": 44, "oxygens_on_one_Si": 8, "O_O_bonds": 0}, "structure_from_the_learned_potentials": {"cell_angstrom": [10.5, 10.5, 29.0], "elements": "O O O O Si O Si O O O O O Si O O Si Si Si O Si Si O O O Si O Si O O Si O O O Si O O O O O Si Si O O Si O O O O O Si Si O O O O O O Si Si O Si O O O Si Si O O Si O O Si O O Hf Hf O O O O O O O O O Hf Hf O Hf O Hf Hf Hf Hf O O Hf O Hf O O O O O O O O Hf Hf O Hf Hf Hf O O O Hf O O O O O O Hf O Hf O O O O O O Hf Hf O O O Hf O O O O Hf Hf O Ge Al O O Al O O O Al Ge O O O Al O Al Al O O O", "tags": "101100001101111010111001000011101101111100010001011101000000111001010010112112121122211212111222212212111212222211222221211211111212212111122212111111111111111111111", "positions_angstrom": [[3.116, 7.399, 10.784], [8.443, 6.073, 8.013], [6.508, 7.069, 11.734], [6.115, 2.172, 13.693], [9.724, 2.888, 8.494], [2.887, 0.908, 8.199], [4.263, 3.494, 7.167], [10.034, 6.24, 6.003], [1.097, 9.106, 10.188], [0.121, 1.55, 12.397], [4.219, 4.968, 6.5], [10.03, 6.484, 10.404], [3.698, 1.754, 9.344], [4.149, 4.994, 10.736], [3.627, 3.503, 13.012], [7.697, 0.242, 6.024], [9.721, 2.514, 11.486], [8.454, 5.959, 6.38], [5.947, 7.025, 14.33], [0.534, 5.47, 11.266], [4.094, 3.517, 11.471], [3.634, 6.554, 8.362], [2.22, 6.694, 6.197], [9.496, 2.054, 9.898], [1.938, 1.7, 7.112], [7.77, 4.581, 5.79], [6.352, 8.117, 6.284], [4.83, 7.526, 6.139], [7.852, 5.271, 10.544], [5.267, 10.356, 10.449], [6.939, 4.637, 12.925], [3.028, 2.708, 6.411], [8.927, 8.87, 9.242], [9.023, 5.61, 9.469], [8.655, 2.882, 7.307], [8.197, 2.487, 12.086], [8.429, 9.155, 16.005], [3.198, 2.26, 10.811], [3.742, 9.791, 10.412], [6.766, 3.1, 12.487], [7.491, 9.409, 8.667], [9.236, 10.458, 5.581], [0.541, 7.594, 8.098], [2.519, 8.882, 11.05], [6.641, 9.567, 5.552], [3.904, 3.24, 8.759], [10.012, 4.357, 9.129], [6.586, 9.58, 9.978], [6.643, 8.289, 7.867], [3.195, 6.046, 9.931], [7.548, 5.882, 12.068], [2.445, 9.122, 12.625], [7.672, 0.173, 7.658], [10.4, 7.954, 14.504], [0.144, 10.117, 7.865], [0.609, 8.67, 5.697], [5.844, 3.1, 6.996], [0.024, 8.908, 8.946], [0.727, 7.261, 6.498], [7.322, 1.73, 5.472], [10.137, 6.534, 13.854], [10.368, 4.015, 11.614], [1.765, 5.316, 10.208], [1.306, 0.767, 5.94], [0.179, 10.134, 6.235], [5.533, 0.654, 13.475], [0.671, 2.4, 7.913], [8.781, 6.442, 12.939], [3.73, 6.478, 6.764], [7.495, 7.1, 5.738], [5.16, 1.08, 9.409], [7.357, 3.101, 6.378], [0.721, 4.187, 17.374], [6.836, 7.449, 17.347], [7.378, 7.188, 23.1], [3.428, 5.46, 18.156], [8.642, 3.995, 17.118], [8.526, 1.938, 23.528], [2.029, 8.971, 19.303], [8.852, 3.689, 21.715], [5.285, 0.317, 17.786], [10.045, 8.765, 19.735], [3.276, 5.434, 23.525], [0.879, 3.685, 21.522], [0.84, 8.937, 23.48], [0.525, 10.475, 18.867], [6.32, 3.784, 19.419], [8.528, 8.936, 23.528], [6.168, 7.112, 19.32], [6.127, 3.69, 21.515], [1.965, 2.296, 16.912], [8.721, 2.07, 17.641], [0.88, 7.099, 19.244], [7.379, 3.688, 23.101], [3.282, 8.941, 23.524], [6.086, 8.939, 23.469], [4.718, 8.94, 21.995], [7.207, 1.476, 16.343], [9.97, 8.938, 22.006], [3.281, 1.938, 23.524], [4.291, 5.608, 16.345], [3.598, 3.688, 21.707], [10.06, 5.404, 15.048], [1.315, 10.239, 14.788], [3.913, 2.217, 15.96], [3.602, 7.188, 21.715], [5.204, 1.906, 19.994], [4.718, 1.94, 21.994], [7.382, 0.186, 23.101], [0.837, 1.939, 23.483], [9.969, 1.939, 22.007], [2.131, 3.686, 23.105], [6.522, 0.307, 19.472], [0.118, 9.298, 17.254], [8.851, 7.191, 21.71], [6.081, 5.439, 23.472], [2.131, 7.188, 23.105], [6.128, 7.186, 21.513], [0.88, 7.191, 21.521], [5.642, 3.409, 17.657], [3.601, 0.191, 21.708], [2.169, 5.533, 19.842], [3.92, 0.647, 13.869], [2.136, 0.187, 23.106], [0.803, 6.146, 12.721], [3.669, 9.423, 18.258], [8.552, 0.106, 18.399], [2.752, 3.427, 18.397], [4.817, 5.385, 19.773], [0.834, 5.442, 23.473], [2.38, 0.596, 17.958], [8.524, 5.441, 23.524], [4.715, 5.437, 21.997], [5.172, 7.296, 16.101], [6.085, 1.941, 23.468], [4.855, 9.278, 19.867], [4.418, 7.475, 18.167], [0.989, 3.902, 19.499], [1.985, 6.726, 17.661], [8.854, 0.188, 21.715], [0.88, 0.187, 21.525], [6.129, 0.187, 21.515], [8.643, 8.535, 17.91], [9.965, 5.441, 22.0], [5.652, 3.048, 11.323], [9.871, 5.194, 16.781], [2.881, 9.583, 14.288], [3.781, 8.819, 15.691], [0.118, 1.508, 17.219], [5.44, 1.89, 16.865], [0.018, 1.986, 19.736], [9.755, 6.728, 17.687], [7.314, 8.787, 19.503], [3.327, 2.365, 14.278], [5.407, 7.859, 12.886], [7.634, 2.206, 19.319], [1.617, 2.344, 14.796], [5.655, 0.274, 11.938], [7.799, 0.124, 15.309], [10.189, 5.379, 19.887], [10.273, 9.403, 15.482], [0.444, 1.162, 14.066], [9.445, 0.541, 14.78], [6.41, 10.171, 14.362], [7.311, 5.525, 19.376]]}, "structure_after_r2SCAN": {"cell_angstrom": [10.5, 10.5, 29.0], "elements": "O O O O Si O Si O O O O O Si O O Si Si Si O Si Si O O O Si O Si O O Si O O O Si O O O O O Si Si O O Si O O O O O Si Si O O O O O O Si Si O Si O O O Si Si O O Si O O Si O O Hf Hf O O O O O O O O O Hf Hf O Hf O Hf Hf Hf Hf O O Hf O Hf O O O O O O O O Hf Hf O Hf Hf Hf O O O Hf O O O O O O Hf O Hf O O O O O O Hf Hf O O O Hf O O O O Hf Hf O Ge Al O O Al O O O Al Ge O O O Al O Al Al O O O", "tags": "101100001101111010111001000011101101111100010001011101000000111001010010112112121122211212111222212212111212222211222221211211111212212111122212111111111111111111111", "positions_angstrom": [[3.268, 7.472, 10.817], [8.443, 6.073, 8.013], [6.232, 6.894, 11.34], [5.984, 2.289, 13.622], [9.724, 2.888, 8.494], [2.887, 0.908, 8.199], [4.263, 3.494, 7.167], [10.034, 6.24, 6.003], [1.116, 9.074, 10.182], [0.046, 1.579, 12.218], [4.219, 4.968, 6.5], [9.925, 6.517, 10.379], [3.69, 1.756, 9.335], [4.124, 5.02, 10.605], [3.531, 3.719, 12.876], [7.697, 0.242, 6.024], [9.62, 2.583, 11.414], [8.454, 5.959, 6.38], [5.078, 7.435, 13.835], [0.412, 5.56, 11.308], [4.042, 3.575, 11.369], [3.634, 6.554, 8.362], [2.22, 6.694, 6.197], [9.39, 2.074, 9.859], [1.938, 1.7, 7.112], [7.77, 4.581, 5.79], [6.352, 8.117, 6.284], [4.83, 7.526, 6.139], [7.81, 5.175, 10.477], [5.273, 10.41, 10.444], [6.815, 4.724, 12.877], [3.028, 2.708, 6.411], [8.928, 8.882, 9.25], [8.994, 5.579, 9.443], [8.655, 2.882, 7.307], [8.116, 2.589, 12.052], [8.178, 9.496, 15.821], [3.16, 2.271, 10.789], [3.72, 9.87, 10.34], [6.678, 3.181, 12.433], [7.491, 9.409, 8.667], [9.236, 10.458, 5.581], [0.541, 7.594, 8.098], [2.528, 8.956, 11.012], [6.641, 9.567, 5.552], [3.904, 3.24, 8.759], [10.012, 4.357, 9.129], [6.583, 9.613, 9.986], [6.643, 8.289, 7.867], [3.17, 6.103, 9.906], [7.382, 5.892, 11.903], [2.52, 9.144, 12.594], [7.672, 0.173, 7.658], [10.07, 8.196, 14.296], [0.144, 10.117, 7.865], [0.609, 8.67, 5.697], [5.844, 3.1, 6.996], [0.024, 8.908, 8.946], [0.727, 7.261, 6.498], [7.322, 1.73, 5.472], [9.778, 6.741, 13.764], [10.288, 4.077, 11.595], [1.712, 5.525, 10.317], [1.306, 0.767, 5.94], [0.179, 10.134, 6.235], [5.32, 0.802, 13.464], [0.671, 2.4, 7.913], [8.475, 6.702, 12.75], [3.73, 6.478, 6.764], [7.495, 7.1, 5.738], [5.178, 1.13, 9.412], [7.357, 3.101, 6.378], [-0.177, 4.132, 17.198], [6.535, 7.832, 17.055], [7.076, 7.589, 22.742], [3.267, 5.734, 17.792], [7.888, 4.441, 17.17], [8.223, 2.339, 23.17], [1.789, 9.241, 18.897], [8.55, 4.09, 21.357], [5.072, 0.726, 17.519], [9.776, 9.11, 19.433], [2.973, 5.836, 23.167], [0.576, 4.086, 21.164], [0.537, 9.338, 23.122], [0.25, 10.781, 18.561], [6.232, 4.267, 19.067], [8.225, 9.337, 23.17], [5.789, 7.604, 19.032], [5.824, 4.091, 21.157], [1.662, 2.529, 16.623], [8.71, 2.54, 17.549], [0.639, 7.475, 18.883], [7.076, 4.089, 22.743], [2.979, 9.343, 23.166], [5.783, 9.34, 23.111], [4.415, 9.341, 21.637], [7.029, 1.945, 16.235], [9.667, 9.34, 21.648], [2.978, 2.34, 23.166], [4.093, 6.02, 15.965], [3.295, 4.089, 21.349], [9.479, 5.66, 14.967], [1.038, 10.438, 14.574], [3.68, 2.49, 15.735], [3.299, 7.59, 21.357], [4.965, 2.328, 19.62], [4.415, 2.341, 21.636], [7.079, 0.588, 22.743], [0.534, 2.341, 23.125], [9.666, 2.34, 21.649], [1.828, 4.088, 22.747], [6.338, 0.737, 19.168], [-0.097, 9.479, 17.01], [8.548, 7.592, 21.352], [5.778, 5.84, 23.114], [1.828, 7.589, 22.747], [5.825, 7.588, 21.155], [0.578, 7.592, 21.163], [5.114, 3.882, 17.48], [3.298, 0.592, 21.35], [1.983, 5.944, 19.501], [3.677, 0.872, 13.676], [1.833, 0.589, 22.748], [0.528, 6.245, 12.77], [3.428, 9.833, 17.91], [8.436, 0.518, 18.154], [2.306, 3.892, 17.9], [4.601, 5.775, 19.429], [0.531, 5.844, 23.115], [2.154, 0.971, 17.762], [8.221, 5.842, 23.166], [4.412, 5.839, 21.639], [4.915, 7.731, 15.831], [5.782, 2.342, 23.11], [4.588, 9.564, 19.517], [4.064, 7.816, 17.789], [0.704, 4.329, 19.174], [1.571, 6.685, 17.267], [8.551, 0.589, 21.357], [0.577, 0.588, 21.167], [5.826, 0.588, 21.157], [8.375, 8.887, 17.708], [9.662, 5.842, 21.642], [5.596, 3.096, 11.244], [9.208, 5.502, 16.704], [2.638, 9.874, 14.198], [3.484, 9.267, 15.645], [-0.104, 1.612, 16.837], [5.234, 2.333, 16.664], [-0.3, 2.406, 19.323], [9.369, 7.077, 17.449], [7.035, 9.227, 19.204], [3.101, 2.584, 14.081], [5.131, 7.922, 12.197], [7.4, 2.58, 19.09], [1.38, 2.574, 14.533], [5.576, 0.277, 11.974], [7.55, 0.529, 15.261], [9.94, 5.782, 19.532], [9.962, 9.646, 15.268], [0.194, 1.36, 13.912], [9.153, 0.81, 14.535], [6.073, 10.4, 14.513], [7.062, 6.082, 19.18]]}, "run_times": ["melt and quench of 2 cells with the learned potential PET-MAD, 64 runs (165 atoms): 2,256 to 6,742 s each on 4 vCPUs (AMD EPYC, Intel Xeon).", "r²SCAN relaxation, 128 runs (165 atoms): 96 to 715 s each on 16 vCPUs (AMD EPYC, Intel Xeon).", "HSE06 single point, 4 runs (165 atoms): 383 to 537 s each on 16 vCPUs (AMD EPYC)."]}